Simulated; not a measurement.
{"formula": "MgS2", "space_group": "Pa-3", "property": "orbital make-up of the electronic states", "method": {"name": "r²SCAN, with Löwdin's projections of the states", "program": "our DFT code", "known_error": "In our tests on 61 crystals, our DFT code and VASP agreed within 0.05 eV on a centre and 1 point on a share nine times in ten, but another choice of orbitals often changes a share by 10 to 60% of itself, and typically moves a centre by 0.1 eV, or by 0.3 for an early metal's d and 0.7 for a metal's p."}, "notes": ["Our DFT code projects the states on free atoms' orbitals, made orthogonal by Löwdin's method, and our own script averages over energy, so counts and shares are approximate.", "A shell's centre is the mean energy of the middle 80% of its filled states, over all its element's atoms, and its marks are the means around their 10% and 90% points. Its count includes its share of the bonds, so a formally empty shell has one too.", "Energies are from the valence-band top, and states are counted down to −17 eV. A shell may have gaps between its marks, so its centre is a mean and needn't be a level. Weight in a distant band can pull a mark far out, and the centre too.", "The shares of the highest filled and the lowest empty state are means over any states that are degenerate with them. Those within 0.3 eV can differ, since a flatter band nearby can outweigh that state.", "The rest of the states lies in shells that aren't named, such as most elements' outer s, or in no orbital, as between the atoms. Most metals' empty p shells aren't projected on, so their neighbours' counts and shares take in part of that weight.", "The remaining notes are on the crystal's structure and ground state.", "The gap in r²SCAN is typically 20 to 30% too narrow, by our tests."], "structure": {"cell": {"a": 6.108}, "sites": [["Mg", "4a", 0, 0, 0], ["S", "8c", 0.4011, 0.4011, 0.4011]], "relaxed_in": "r²SCAN", "starting_structure": "a calculated one from the Alexandria database"}, "values": {"filled_shells": {"S 3p": {"electrons_per_atom": 4.8, "centre_eV": -2.88, "lower_mark_eV": -6.0, "upper_mark_eV": -0.6}}, "shares_within_0.3_eV_of_the_valence_band_top_percent": {"S 3p": 97, "the rest": 3}, "shares_within_0.3_eV_of_the_conduction_band_bottom_percent": {"S 3p": 73, "the rest": 27}, "shares_of_the_highest_filled_state_percent": {"S 3p": 98, "the rest": 2}, "shares_of_the_lowest_empty_state_percent": {"S 3p": 67, "the rest": 33}}, "ground_state": {"method": "r²SCAN", "program": "our DFT code", "energy_above_hull_meV_per_atom": 5, "magnetic_order": "none"}, "run_times": {"this_property": ["Our DFT code, r²SCAN single point with density of states (12 atoms, 4×4×4 k-mesh, 9×9×9 k-mesh for the density of states): 5 s on 16 vCPUs (AMD EPYC)."]}}